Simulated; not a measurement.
{"formula": "La3Mn4Sn4", "space_group": "Immm", "property": "phonon-limited electrical resistivity", "method": {"name": "An attempt at harmonic phonons and their coupling to each spin's electrons by linear response in PBEsol, without spin–orbit coupling, and then at the Boltzmann equation with the spins held as they came out, whose result our own script scales to the converged plasma energies", "program": "dft"}, "notes": ["Magnons and disorder of the spins are left out. They add to the resistivity and mix the two spins' currents, the more so the nearer the ordering temperature is, which isn't calculated here.", "These numbers are for spins that are held in order, which can itself make directions differ. If the real crystal orders only below 300 K, or not at all, then at 300 K its current isn't polarised, and any disordered moments may scatter more than the phonons do.", "It's in PBEsol since we don't run r²SCAN's linear response on magnets.", "The remaining notes are on the crystal's structure and ground state.", "r²SCAN can give a metal moments that are too large, or that the real one lacks, and can choose the wrong order.", "r²SCAN's large moments on Mn made several metals' volumes over 5% too large in our tests."], "caution": "Some of these results are doubtful; see the notes after them.", "structure": {"cell": {"a": 4.711, "b": 7.553, "c": 15.347}, "sites": [["La", "2a", 0, 0, 0], ["La", "4j", 0.5, 0, 0.3733], ["Mn", "8l", 0, 0.3156, 0.3273], ["Sn", "4h", 0, 0.1954, 0.5], ["Sn", "4i", 0, 0, 0.2177]], "relaxed_in": "r²SCAN", "starting_structure": "a calculated one from the Open Quantum Materials Database"}, "values": {"resistivity_300K_microohm_cm": null}, "ground_state": {"method": "r²SCAN", "program": "dft", "energy_above_hull_meV_per_atom": 0, "magnetic_order": "antiferromagnetic"}, "notes_on_the_results": {"notes": ["No value is given. It is a semimetal or a poor metal, with a plasma energy of 1.31 eV and 0.89 states per eV per atom in PBEsol for both spins together, whose few or slow carriers depend too much on the functional and the mesh.", "The run's numbers follow all the same. They may be far off.", "The DFT code relaxed the crystal again in PBEsol, starting from the ground state's magnetic order, where its volume is 7.3% smaller. The moments within its atoms' spheres are 15% below the ground state's. Linear response gave its harmonic phonons and their coupling to each spin's electrons, on a mesh that stands for a supercell 14 Å wide.", "With the spins held as they came out, the Boltzmann equation gives a perfect crystal 290 μΩ cm from phonons at 300 K, as the inverse of its mean conductivity. It is 413 along a, 198 along b and 349 along c. The mean free path, weighted by the current, is 1.86 nm. That is so short that a real crystal's resistivity would begin to saturate.", "Carriers, in PBEsol: those of each spin have a plasma energy of 0.92 eV and 0.44 states per eV per atom, with λ = 0.40 and λ_tr = 0.44. λ_tr counts each collision by how much it turns the current.", "The two spins conduct alike along every direction, so the current isn't polarised.", "By Drude's formula, the resistivity is scaled from the plasma energies on the Fermi surface's mesh to the converged ones. On half as many points along each axis of that mesh, it differs by up to 6%. For any spin that carries much of the current, the full mesh's density of states is within 3% of the converged one. The phonons' own mesh wasn't refined. The phonons were calculated directly at none of the wavevectors that would double the primitive cell, so an instability there could be missed."], "on_the_method": {"known_error": "It leaves out magnons and disorder of the spins, and in our tests it gave 0.24 to 0.79 times the measured resistivities of seven magnets that are ordered at 300 K, and Fe's current a polarisation of 21%, against 77% measured in a film (arXiv:2412.20531). Those runs had passed the checks that this one failed."}}, "run_times": {"this_property": ["PBEsol single point (11 atoms, 45 k-points, spin-polarised): 16 s on 4 vCPUs (AMD EPYC).", "PBEsol single point (11 atoms, 432 k-points, spin-polarised): 26 s on 16 vCPUs (AMD EPYC).", "PBEsol relaxation (11 atoms, 135 k-points, spin-polarised, 6 steps): 20 s on 16 vCPUs (AMD EPYC).", "PBEsol DFPT electron–phonon coupling with its ground state and Boltzmann resistivity (11 atoms, 72 k-points, 9-point q-mesh, 1,944-point fine k- and q-mesh, spin-polarised): 2.9 h on 60 vCPUs (Intel Xeon).", "Together these used 175 vCPU-hours."]}}